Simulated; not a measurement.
{"formula": "Ba4In2N", "space_group": "I4_1/amd", "property": "magnetic moments under pressure", "method": {"name": "r²SCAN, from cells of slightly less and more volume with the shape and atoms relaxed, at 0 K", "program": "dft", "known_error": "In our tests of r²SCAN on three strongly magnetic metals, the net moment's fall with pressure was within 12% of the measured one in two of them, but three times too small in YFe₂, and in 29 crystals whose d ln m/d ln V was 1 or more, another meta-GGA found no magnetic order in half, and typically differed by a factor of two in the rest."}, "caution": "Some of these results are doubtful; see the notes after them.", "values": {"log_moment_slope_with_log_volume": 0.23, "hydrostatic_bulk_modulus_GPa": 27.9}, "structure": {"origin_choice": 2, "cell": {"a": 5.555, "c": 31.435}, "sites": [["Ba", "8e", 0, 0.25, 0.1332], ["Ba", "8e", 0, 0.25, 0.7919], ["In", "8e", 0, 0.25, 0.2838], ["N", "4a", 0, 0.75, 0.125]], "relaxed_in": "r²SCAN", "starting_structure": "a calculated one, made by putting other elements into a structure from the Materials Project or the Crystallography Open Database and relaxing it with the learned potential PET-OMat"}, "ground_state": {"method": "r²SCAN", "program": "dft", "energy_above_hull_meV_per_atom": 21, "magnetic_order": "ferromagnetic", "kind_of_order_is_decided_in_this_method": false}, "notes_on_the_results": {"notes": ["With 2% less and more volume (steps of 0.02 in ln V), and the shape and atoms relaxed, in the same magnetic order, the pressure changes by +0.58 and −0.53 GPa, which is a bulk modulus of 27.9 GPa. Each 1% of volume changes a by 0.32% and c by 0.36%.", "The integral of the spin density's size, which is 0.12 μB per atom, changes by −0.64% when squeezed and by +0.28% when stretched, so d ln m/d ln V is 0.23. The net moment changes by −0.002 and 0.000 μB per formula unit.", "Its elastic constants didn't settle whether the structure is mechanically stable, and these results are for it with its symmetry kept.", "The remaining notes are on the crystal's structure and ground state.", "The magnetic order is undecided, since a rougher run with opposed spins, which are slight within the atomic spheres, ended near or below parallel spins and wasn't followed up. DFT often gives a metal weak moments that the real one lacks, so this one's may not be real."]}, "run_times": {"this_property": ["r²SCAN relaxation in a fixed cell, 5 runs (14 atoms, 243 k-points, spin-polarised): from 27 s (1 step) to 57 s (5 steps) on 16 vCPUs (AMD EPYC), summing to 3.3 min."]}}